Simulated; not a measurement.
{"material": "amorphous Ca₀.₈Si₀.₂O₁.₀₃N₀.₁₁ on 4H-SiC", "family": "amorphous insulators on GaN and silicon carbide", "design": {"channel": "4H-SiC", "host": "Ca", "guest": "Si", "share": 0.2, "nitrogen": 0.1}, "what": "one periodic stack of amorphous Ca₀.₈Si₀.₂O₁.₀₃N₀.₁₁ and 4H-SiC(0001), with two interfaces", "formula": "Ca40C120H24N6O63Si130", "method": "Quenched from the melt with the learned potential PET-MAD, and partly relaxed in r²SCAN with the channel's inner planes held. The barriers use this stack's line-up, HSE06 edges for the channel, and dielectric-dependent PBE0 edges for the vibrating glass. The channel is two mirrored halves, whose backs are capped with hydrogen and face each other across a gap.", "check_against_measurements": {"summary": "Barriers for holes were compared with 18 photoemission values from three groups, mostly of simple oxides on GaN. A change of insulator within one group's values was 0.63 eV off, against 1.03 eV for predicting no change, but among the metal oxides alone it was hardly better than predicting no change. Barriers for electrons failed the same check (1.6 eV off, no better than no change), and oxynitrides, the interface's own dipole and the other properties are unchecked.", "properties": {"barrier for holes": {"bar": "missed, with an error in a change of 0.63 eV, where 0.5 was allowed and predicting no change gives 1.03", "least_change_taken_as_resolved": "0.65 eV"}}, "failed": {"barrier for electrons": "an error in a change of 1.63 eV, against a bar of 0.50 and 1.60 for predicting no change"}}, "caveats": ["By our own rule, a cell is partly crystallised if its cations' strongest Bragg peak is over half a perfect crystal's. Glassy ones have 0.15 to 0.4 of it, and some lie between.", "The hybrid's gaps of these glasses can miss those of real films by about 2 eV either way. Silica's is 9.9 eV against a measured 8.9 (Afanas'ev and Stesmans, 2000), and MgO's barriers on GaN are 2.3 eV for holes and 0.1 for electrons, against a measured 1.2 and 2.8 (Supardan and colleagues, 2019)."], "caution": "Some of these results are doubtful; see the notes after them.", "quench_ps": 13.8, "partly_crystallised": false, "strongest_bragg_peak_of_the_cations": 0.182, "barriers_ev": {"electrons": 1.437, "holes": -0.139}, "r2scan_gap_at_one_k_point_ev": 0.114, "largest_force_left_ev_angstrom": 0.149, "structure_from_learned_potential": {"lattice_angstrom": [[9.228, 5.328, 0.0], [-9.228, 5.328, 0.0], [0.0, 0.0, 50.285]], "sites_fractional": [["Si", 0.0, 0.5029, 0.5468], ["Si", 0.1668, 0.835, 0.5377], ["Si", 0.0043, 0.0029, 0.5451], ["Si", 0.1661, 0.3383, 0.5485], ["Si", 0.3421, 0.6769, 0.5469], ["Si", 0.3345, 0.1744, 0.5449], ["Si", 0.5017, 0.5014, 0.5448], ["Si", 0.6724, 0.8355, 0.5445], ["Si", 0.4958, 0.0, 0.5442], ["Si", 0.6654, 0.3336, 0.5434], ["Si", 0.831, 0.6639, 0.5451], ["Si", 0.8292, 0.1592, 0.5471], ["C", 0.1707, 0.6683, 0.5332], ["C", 0.3319, 0.0055, 0.5319], ["C", 0.1687, 0.1733, 0.5333], ["C", 0.3339, 0.5049, 0.5346], ["C", 0.5039, 0.8373, 0.5325], ["C", 0.5002, 0.3352, 0.5312], ["C", 0.6666, 0.667, 0.5324], ["C", 0.837, 0.0014, 0.5322], ["C", 0.6658, 0.1654, 0.5332], ["C", 0.834, 0.4994, 0.5323], ["C", 0.9985, 0.8325, 0.5319], ["C", 0.997, 0.3326, 0.5349], ["Si", 0.1674, 0.6659, 0.4946], ["Si", 0.3334, 0.0018, 0.4939], ["Si", 0.167, 0.1689, 0.4954], ["Si", 0.3332, 0.5009, 0.4958], ["Si", 0.5008, 0.8335, 0.4949], ["Si", 0.4998, 0.3339, 0.4943], ["Si", 0.6663, 0.6663, 0.4949], ["Si", 0.8342, 0.0009, 0.4949], ["Si", 0.6673, 0.1664, 0.4951], ["Si", 0.8333, 0.4995, 0.4949], ["Si", 0.9991, 0.8332, 0.4941], ["Si", 0.9989, 0.3324, 0.4961], ["C", 0.1667, 0.5, 0.4825], ["C", 0.3333, 0.8333, 0.4825], ["C", 0.1667, 1.0, 0.4825], ["C", 0.3333, 0.3333, 0.4825], ["C", 0.5, 0.6667, 0.4825], ["C", 0.5, 0.1667, 0.4825], ["C", 0.6667, 0.5, 0.4825], ["C", 0.8333, 0.8333, 0.4825], ["C", 0.6667, 1.0, 0.4825], ["C", 0.8333, 0.3333, 0.4825], ["C", 0.0, 0.6667, 0.4825], ["C", 0.0, 0.1667, 0.4825], ["Si", 0.1667, 0.5, 0.4448], ["Si", 0.3333, 0.8333, 0.4448], ["Si", 0.1667, 1.0, 0.4448], ["Si", 0.3333, 0.3333, 0.4448], ["Si", 0.5, 0.6667, 0.4448], ["Si", 0.5, 0.1667, 0.4448], ["Si", 0.6667, 0.5, 0.4448], ["Si", 0.8333, 0.8333, 0.4448], ["Si", 0.6667, 1.0, 0.4448], ["Si", 0.8333, 0.3333, 0.4448], ["Si", 0.0, 0.6667, 0.4448], ["Si", 0.0, 0.1667, 0.4448], ["C", 0.1667, 0.6667, 0.4323], ["C", 0.3333, 0.0, 0.4323], ["C", 0.1667, 0.1667, 0.4323], ["C", 0.3333, 0.5, 0.4323], ["C", 0.5, 0.8333, 0.4323], ["C", 0.5, 0.3333, 0.4323], ["C", 0.6667, 0.6667, 0.4323], ["C", 0.8333, 0.0, 0.4323], ["C", 0.6667, 0.1667, 0.4323], ["C", 0.8333, 0.5, 0.4323], ["C", 0.0, 0.8333, 0.4323], ["C", 0.0, 0.3333, 0.4323], ["Si", 0.1667, 0.6667, 0.3948], ["Si", 0.3333, 0.0, 0.3948], ["Si", 0.1667, 0.1667, 0.3948], ["Si", 0.3333, 0.5, 0.3948], ["Si", 0.5, 0.8333, 0.3948], ["Si", 0.5, 0.3333, 0.3948], ["Si", 0.6667, 0.6667, 0.3948], ["Si", 0.8333, 0.0, 0.3948], ["Si", 0.6667, 0.1667, 0.3948], ["Si", 0.8333, 0.5, 0.3948], ["Si", 0.0, 0.8333, 0.3948], ["Si", 0.0, 0.3333, 0.3948], ["C", 1.0, 0.5, 0.3824], ["C", 0.1667, 0.8333, 0.3824], ["C", 0.0, 0.0, 0.3824], ["C", 0.1667, 0.3333, 0.3824], ["C", 0.3333, 0.6667, 0.3824], ["C", 0.3333, 0.1667, 0.3824], ["C", 0.5, 0.5, 0.3824], ["C", 0.6667, 0.8333, 0.3824], ["C", 0.5, 1.0, 0.3824], ["C", 0.6667, 0.3333, 0.3824], ["C", 0.8333, 0.6667, 0.3824], ["C", 0.8333, 0.1667, 0.3824], ["Si", 1.0, 0.5, 0.3447], ["Si", 0.1667, 0.8333, 0.3447], ["Si", 0.0, 0.0, 0.3447], ["Si", 0.1667, 0.3333, 0.3447], ["Si", 0.3333, 0.6667, 0.3447], ["Si", 0.3333, 0.1667, 0.3447], ["Si", 0.5, 0.5, 0.3447], ["Si", 0.6667, 0.8333, 0.3447], ["Si", 0.5, 1.0, 0.3447], ["Si", 0.6667, 0.3333, 0.3447], ["Si", 0.8333, 0.6667, 0.3447], ["Si", 0.8333, 0.1667, 0.3447], ["C", 0.1667, 0.6667, 0.3321], ["C", 0.3333, 0.0, 0.3321], ["C", 0.1667, 0.1667, 0.3321], ["C", 0.3333, 0.5, 0.3321], ["C", 0.5, 0.8333, 0.3321], ["C", 0.5, 0.3333, 0.3321], ["C", 0.6667, 0.6667, 0.3321], ["C", 0.8333, 0.0, 0.3321], ["C", 0.6667, 0.1667, 0.3321], ["C", 0.8333, 0.5, 0.3321], ["C", 0.0, 0.8333, 0.3321], ["C", 0.0, 0.3333, 0.3321], ["H", 0.1667, 0.6667, 0.3109], ["H", 0.3333, 0.0, 0.3109], ["H", 0.1667, 0.1667, 0.3109], ["H", 0.3333, 0.5, 0.3109], ["H", 0.5, 0.8333, 0.3109], ["H", 0.5, 0.3333, 0.3109], ["H", 0.6667, 0.6667, 0.3109], ["H", 0.8333, 0.0, 0.3109], ["H", 0.6667, 0.1667, 0.3109], ["H", 0.8333, 0.5, 0.3109], ["H", 0.0, 0.8333, 0.3109], ["H", 0.0, 0.3333, 0.3109], ["Si", 0.0005, 0.5029, 0.9998], ["Si", 0.169, 0.8342, 0.9976], ["Si", 0.9985, 0.9987, 0.007], ["Si", 0.1648, 0.3328, 0.9976], ["Si", 0.3346, 0.6678, 0.9987], ["Si", 0.3318, 0.165, 0.9977], ["Si", 0.4983, 0.4981, 0.0078], ["Si", 0.6657, 0.8344, 0.9998], ["Si", 0.5026, 0.0013, 0.9977], ["Si", 0.6721, 0.3366, 0.9976], ["Si", 0.8247, 0.6627, 0.9983], ["Si", 0.8397, 0.1731, 0.9981], ["C", 0.1693, 0.6696, 0.0121], ["C", 0.3344, 0.0015, 0.0111], ["C", 0.167, 0.1672, 0.0118], ["C", 0.3307, 0.4981, 0.0122], ["C", 0.5002, 0.8348, 0.0121], ["C", 0.4995, 0.3306, 0.0117], ["C", 0.6642, 0.6673, 0.0132], ["C", 0.8327, 0.0015, 0.0125], ["C", 0.6694, 0.1682, 0.0112], ["C", 0.8324, 0.5022, 0.0124], ["C", 0.998, 0.8303, 0.0114], ["C", 0.0033, 0.3361, 0.0123], ["Si", 0.1677, 0.6679, 0.0495], ["Si", 0.3339, 0.9999, 0.0491], ["Si", 0.1671, 0.1673, 0.0503], ["Si", 0.3317, 0.5, 0.0505], ["Si", 0.4995, 0.8341, 0.0496], ["Si", 0.5003, 0.3316, 0.0503], ["Si", 0.6667, 0.6671, 0.0509], ["Si", 0.8325, 0.0009, 0.0506], ["Si", 0.6676, 0.1673, 0.049], ["Si", 0.833, 0.4998, 0.0495], ["Si", 0.0001, 0.8317, 0.0501], ["Si", 0.0002, 0.3339, 0.0495], ["C", 0.1667, 0.5, 0.0625], ["C", 0.3333, 0.8333, 0.0625], ["C", 0.1667, 1.0, 0.0625], ["C", 0.3333, 0.3333, 0.0625], ["C", 0.5, 0.6667, 0.0625], ["C", 0.5, 0.1667, 0.0625], ["C", 0.6667, 0.5, 0.0625], ["C", 0.8333, 0.8333, 0.0625], ["C", 0.6667, 1.0, 0.0625], ["C", 0.8333, 0.3333, 0.0625], ["C", 0.0, 0.6667, 0.0625], ["C", 0.0, 0.1667, 0.0625], ["Si", 0.1667, 0.5, 0.1001], ["Si", 0.3333, 0.8333, 0.1001], ["Si", 0.1667, 1.0, 0.1001], ["Si", 0.3333, 0.3333, 0.1001], ["Si", 0.5, 0.6667, 0.1001], ["Si", 0.5, 0.1667, 0.1001], ["Si", 0.6667, 0.5, 0.1001], ["Si", 0.8333, 0.8333, 0.1001], ["Si", 0.6667, 1.0, 0.1001], ["Si", 0.8333, 0.3333, 0.1001], ["Si", 0.0, 0.6667, 0.1001], ["Si", 0.0, 0.1667, 0.1001], ["C", 0.1667, 0.6667, 0.1127], ["C", 0.3333, 0.0, 0.1127], ["C", 0.1667, 0.1667, 0.1127], ["C", 0.3333, 0.5, 0.1127], ["C", 0.5, 0.8333, 0.1127], ["C", 0.5, 0.3333, 0.1127], ["C", 0.6667, 0.6667, 0.1127], ["C", 0.8333, 0.0, 0.1127], ["C", 0.6667, 0.1667, 0.1127], ["C", 0.8333, 0.5, 0.1127], ["C", 0.0, 0.8333, 0.1127], ["C", 0.0, 0.3333, 0.1127], ["Si", 0.1667, 0.6667, 0.1502], ["Si", 0.3333, 0.0, 0.1502], ["Si", 0.1667, 0.1667, 0.1502], ["Si", 0.3333, 0.5, 0.1502], ["Si", 0.5, 0.8333, 0.1502], ["Si", 0.5, 0.3333, 0.1502], ["Si", 0.6667, 0.6667, 0.1502], ["Si", 0.8333, 0.0, 0.1502], ["Si", 0.6667, 0.1667, 0.1502], ["Si", 0.8333, 0.5, 0.1502], ["Si", 0.0, 0.8333, 0.1502], ["Si", 0.0, 0.3333, 0.1502], ["C", 1.0, 0.5, 0.1626], ["C", 0.1667, 0.8333, 0.1626], ["C", 0.0, 0.0, 0.1626], ["C", 0.1667, 0.3333, 0.1626], ["C", 0.3333, 0.6667, 0.1626], ["C", 0.3333, 0.1667, 0.1626], ["C", 0.5, 0.5, 0.1626], ["C", 0.6667, 0.8333, 0.1626], ["C", 0.5, 1.0, 0.1626], ["C", 0.6667, 0.3333, 0.1626], ["C", 0.8333, 0.6667, 0.1626], ["C", 0.8333, 0.1667, 0.1626], ["Si", 1.0, 0.5, 0.2003], ["Si", 0.1667, 0.8333, 0.2003], ["Si", 0.0, 0.0, 0.2003], ["Si", 0.1667, 0.3333, 0.2003], ["Si", 0.3333, 0.6667, 0.2003], ["Si", 0.3333, 0.1667, 0.2003], ["Si", 0.5, 0.5, 0.2003], ["Si", 0.6667, 0.8333, 0.2003], ["Si", 0.5, 1.0, 0.2003], ["Si", 0.6667, 0.3333, 0.2003], ["Si", 0.8333, 0.6667, 0.2003], ["Si", 0.8333, 0.1667, 0.2003], ["C", 0.1667, 0.6667, 0.2128], ["C", 0.3333, 0.0, 0.2128], ["C", 0.1667, 0.1667, 0.2128], ["C", 0.3333, 0.5, 0.2128], ["C", 0.5, 0.8333, 0.2128], ["C", 0.5, 0.3333, 0.2128], ["C", 0.6667, 0.6667, 0.2128], ["C", 0.8333, 0.0, 0.2128], ["C", 0.6667, 0.1667, 0.2128], ["C", 0.8333, 0.5, 0.2128], ["C", 0.0, 0.8333, 0.2128], ["C", 0.0, 0.3333, 0.2128], ["H", 0.1667, 0.6667, 0.2341], ["H", 0.3333, 0.0, 0.2341], ["H", 0.1667, 0.1667, 0.2341], ["H", 0.3333, 0.5, 0.2341], ["H", 0.5, 0.8333, 0.2341], ["H", 0.5, 0.3333, 0.2341], ["H", 0.6667, 0.6667, 0.2341], ["H", 0.8333, 0.0, 0.2341], ["H", 0.6667, 0.1667, 0.2341], ["H", 0.8333, 0.5, 0.2341], ["H", 0.0, 0.8333, 0.2341], ["H", 0.0, 0.3333, 0.2341], ["O", 0.1658, 0.3463, 0.5808], ["O", 0.6448, 0.3299, 0.5762], ["Si", 0.4902, 0.7695, 0.7832], ["Ca", 0.707, 0.3247, 0.7909], ["O", 0.3198, 0.929, 0.733], ["Ca", 0.1395, 0.668, 0.7922], ["O", 0.6806, 0.4504, 0.6852], ["O", 0.0249, 0.648, 0.7081], ["Ca", 0.6965, 0.0037, 0.9399], ["O", 0.4207, 0.0767, 0.6495], ["O", 0.1803, 0.0369, 0.8991], ["O", 0.1357, 0.5738, 0.8306], ["Ca", 0.9315, 0.4355, 0.7321], ["O", 0.8568, 0.1732, 0.9664], ["Ca", 0.344, 0.2559, 0.6601], ["Si", 0.7474, 0.1165, 0.7078], ["Ca", 0.4328, 0.4036, 0.81], ["O", 0.8464, 0.2438, 0.8038], ["Ca", 0.5208, 0.6462, 0.9448], ["O", 0.4307, 0.5247, 0.6619], ["Ca", 0.5102, 0.0066, 0.7581], ["O", 0.6724, 0.5212, 0.7939], ["O", 0.5428, 0.9093, 0.8426], ["O", 0.682, 0.8401, 0.5767], ["O", 0.1722, 0.0109, 0.6252], ["O", 0.3438, 0.6578, 0.9669], ["O", 0.326, 0.1765, 0.7035], ["Ca", 0.9628, 0.9207, 0.6546], ["O", 0.9167, 0.2454, 0.709], ["O", 0.5063, 0.4816, 0.5773], ["N", 0.0948, 0.2645, 0.9041], ["O", 0.7208, 0.9712, 0.7229], ["Si", 0.7282, 0.9695, 0.599], ["Si", 0.9421, 0.1851, 0.8866], ["Ca", 0.0347, 0.6275, 0.6623], ["Ca", 0.148, 0.9354, 0.7112], ["Ca", 0.1474, 0.1447, 0.9364], ["O", 0.5457, 0.3565, 0.6208], ["O", 0.4096, 0.0117, 0.9064], ["O", 0.6563, 0.9035, 0.7858], ["Ca", 0.0849, 0.1529, 0.6102], ["O", 0.3267, 0.1696, 0.9656], ["Ca", 0.9762, 0.2909, 0.6637], ["O", 0.8867, 0.3756, 0.6338], ["O", 0.1182, 0.5329, 0.7592], ["Si", 0.6599, 0.5365, 0.7622], ["Ca", 0.087, 0.6282, 0.8716], ["Ca", 0.6509, 0.1869, 0.6367], ["O", 0.3132, 0.4255, 0.8431], ["Ca", 0.2983, 0.4769, 0.7582], ["Ca", 0.6226, 0.8609, 0.6576], ["Ca", 0.5499, 0.3158, 0.7175], ["Si", 0.2641, 0.9446, 0.6395], ["N", 0.0989, 0.174, 0.6616], ["Ca", 0.2231, 0.2352, 0.8695], ["Ca", 0.4059, 0.9983, 0.8273], ["O", 0.6969, 0.0887, 0.6761], ["O", 0.4435, 0.6173, 0.7976], ["Ca", 0.9714, 0.6577, 0.9432], ["Ca", 0.6603, 0.5692, 0.6524], ["O", 0.7556, 0.7732, 0.6801], ["Ca", 0.8437, 0.9438, 0.756], ["Ca", 0.168, 0.528, 0.6098], ["O", 0.75, 0.4613, 0.7488], ["Ca", 0.7602, 0.0394, 0.8252], ["Ca", 0.0291, 0.3795, 0.937], ["Ca", 0.2494, 0.6946, 0.7244], ["N", 0.2638, 0.8195, 0.6172], ["O", 0.1778, 0.8742, 0.6678], ["O", 0.1626, 0.8321, 0.9655], ["Si", 0.3246, 0.5744, 0.677], ["O", 0.3786, 0.8263, 0.7938], ["O", 0.6656, 0.3383, 0.9659], ["O", 0.0966, 0.6086, 0.9138], ["O", 0.0646, 0.0371, 0.7395], ["Si", 0.4146, 0.8627, 0.5994], ["O", 0.4915, 0.4332, 0.7516], ["Ca", 0.2815, 0.1516, 0.7626], ["O", 0.3756, 0.1366, 0.8606], ["O", 0.4708, 0.1517, 0.7885], ["Si", 0.2973, 0.0091, 0.8834], ["O", 0.2424, 0.8595, 0.8658], ["O", 0.728, 0.6965, 0.7479], ["O", 0.017, 0.9955, 0.5765], ["O", 0.2238, 0.2896, 0.7867], ["O", 0.8357, 0.662, 0.5766], ["O", 0.9713, 0.1629, 0.8547], ["O", 0.1797, 0.5247, 0.6575], ["O", 0.5168, 0.7942, 0.9172], ["Ca", 0.3758, 0.6569, 0.8383], ["Si", 0.5058, 0.339, 0.5899], ["Ca", 0.5598, 0.952, 0.885], ["Ca", 0.4346, 0.9865, 0.6906], ["N", 0.5753, 0.9338, 0.6158], ["O", 0.6741, 0.8341, 0.9682], ["O", 0.3584, 0.1982, 0.5778], ["O", 0.1709, 0.328, 0.9658], ["O", 0.9977, 0.5063, 0.9682], ["Ca", 0.5016, 0.1751, 0.9408], ["Ca", 0.8267, 0.4939, 0.6057], ["Ca", 0.0373, 0.8182, 0.5984], ["O", 0.2658, 0.4842, 0.7065], ["O", 0.6401, 0.1633, 0.7228], ["O", 0.4507, 0.7363, 0.7515], ["O", 0.8046, 0.1226, 0.5795], ["N", 0.7807, 0.1351, 0.8984], ["N", 0.4152, 0.7551, 0.6856], ["Ca", 0.1353, 0.2246, 0.7073], ["O", 0.9023, 0.6862, 0.6342], ["O", 0.4594, 0.9863, 0.5756], ["Ca", 0.0854, 0.3405, 0.8185], ["O", 0.0115, 0.5241, 0.5785], ["Ca", 0.8163, 0.6424, 0.7091], ["Ca", 0.5767, 0.7314, 0.7151], ["Ca", 0.3155, 0.7951, 0.9354], ["O", 0.3555, 0.7057, 0.5798], ["O", 0.8027, 0.6636, 0.967], ["O", 0.8417, 0.9817, 0.6216], ["O", 0.5036, 0.9988, 0.9652]]}, "structure_after_r2scan": {"lattice_angstrom": [[9.228, 5.328, 0.0], [-9.228, 5.328, 0.0], [0.0, 0.0, 50.285]], "sites_fractional": [["Si", 0.9988, 0.5013, 0.5468], ["Si", 0.1663, 0.8338, 0.5376], ["Si", 0.0036, 0.0016, 0.5453], ["Si", 0.1649, 0.3364, 0.5487], ["Si", 0.3408, 0.675, 0.5469], ["Si", 0.334, 0.1729, 0.5449], ["Si", 0.5008, 0.4999, 0.545], ["Si", 0.671, 0.8337, 0.5445], ["Si", 0.4948, 0.9982, 0.5444], ["Si", 0.6647, 0.3323, 0.5434], ["Si", 0.8302, 0.6629, 0.5453], ["Si", 0.8281, 0.1573, 0.5472], ["C", 0.1697, 0.6667, 0.5331], ["C", 0.332, 0.0045, 0.5318], ["C", 0.1681, 0.1718, 0.5334], ["C", 0.3332, 0.5034, 0.5347], ["C", 0.5029, 0.8358, 0.5325], ["C", 0.4998, 0.3342, 0.5312], ["C", 0.6656, 0.6657, 0.5324], ["C", 0.836, 0.9998, 0.5323], ["C", 0.6649, 0.1642, 0.5334], ["C", 0.833, 0.4982, 0.5324], ["C", 0.9979, 0.8317, 0.5319], ["C", 0.996, 0.331, 0.5349], ["Si", 0.1672, 0.6658, 0.4947], ["Si", 0.3332, 0.0016, 0.494], ["Si", 0.167, 0.1686, 0.4956], ["Si", 0.3333, 0.5007, 0.496], ["Si", 0.5008, 0.8333, 0.4951], ["Si", 0.4996, 0.3338, 0.4945], ["Si", 0.6661, 0.666, 0.4951], ["Si", 0.8342, 0.0008, 0.4952], ["Si", 0.6672, 0.166, 0.4953], ["Si", 0.8331, 0.4991, 0.4951], ["Si", 0.9991, 0.833, 0.4942], ["Si", 0.9985, 0.3319, 0.4963], ["C", 0.1667, 0.5, 0.4825], ["C", 0.3333, 0.8333, 0.4825], ["C", 0.1667, 1.0, 0.4825], ["C", 0.3333, 0.3333, 0.4825], ["C", 0.5, 0.6667, 0.4825], ["C", 0.5, 0.1667, 0.4825], ["C", 0.6667, 0.5, 0.4825], ["C", 0.8333, 0.8333, 0.4825], ["C", 0.6667, 1.0, 0.4825], ["C", 0.8333, 0.3333, 0.4825], ["C", 0.0, 0.6667, 0.4825], ["C", 0.0, 0.1667, 0.4825], ["Si", 0.1667, 0.5, 0.4448], ["Si", 0.3333, 0.8333, 0.4448], ["Si", 0.1667, 1.0, 0.4448], ["Si", 0.3333, 0.3333, 0.4448], ["Si", 0.5, 0.6667, 0.4448], ["Si", 0.5, 0.1667, 0.4448], ["Si", 0.6667, 0.5, 0.4448], ["Si", 0.8333, 0.8333, 0.4448], ["Si", 0.6667, 1.0, 0.4448], ["Si", 0.8333, 0.3333, 0.4448], ["Si", 0.0, 0.6667, 0.4448], ["Si", 0.0, 0.1667, 0.4448], ["C", 0.1667, 0.6667, 0.4323], ["C", 0.3333, 0.0, 0.4323], ["C", 0.1667, 0.1667, 0.4323], ["C", 0.3333, 0.5, 0.4323], ["C", 0.5, 0.8333, 0.4323], ["C", 0.5, 0.3333, 0.4323], ["C", 0.6667, 0.6667, 0.4323], ["C", 0.8333, 0.0, 0.4323], ["C", 0.6667, 0.1667, 0.4323], ["C", 0.8333, 0.5, 0.4323], ["C", 0.0, 0.8333, 0.4323], ["C", 0.0, 0.3333, 0.4323], ["Si", 0.1667, 0.6667, 0.3948], ["Si", 0.3333, 0.0, 0.3948], ["Si", 0.1667, 0.1667, 0.3948], ["Si", 0.3333, 0.5, 0.3948], ["Si", 0.5, 0.8333, 0.3948], ["Si", 0.5, 0.3333, 0.3948], ["Si", 0.6667, 0.6667, 0.3948], ["Si", 0.8333, 0.0, 0.3948], ["Si", 0.6667, 0.1667, 0.3948], ["Si", 0.8333, 0.5, 0.3948], ["Si", 0.0, 0.8333, 0.3948], ["Si", 0.0, 0.3333, 0.3948], ["C", 1.0, 0.5, 0.3824], ["C", 0.1667, 0.8333, 0.3824], ["C", 0.0, 0.0, 0.3824], ["C", 0.1667, 0.3333, 0.3824], ["C", 0.3333, 0.6667, 0.3824], ["C", 0.3333, 0.1667, 0.3824], ["C", 0.5, 0.5, 0.3824], ["C", 0.6667, 0.8333, 0.3824], ["C", 0.5, 1.0, 0.3824], ["C", 0.6667, 0.3333, 0.3824], ["C", 0.8333, 0.6667, 0.3824], ["C", 0.8333, 0.1667, 0.3824], ["Si", 1.0, 0.5, 0.3447], ["Si", 0.1667, 0.8333, 0.3447], ["Si", 0.0, 0.0, 0.3447], ["Si", 0.1667, 0.3333, 0.3447], ["Si", 0.3333, 0.6667, 0.3447], ["Si", 0.3333, 0.1667, 0.3447], ["Si", 0.5, 0.5, 0.3447], ["Si", 0.6667, 0.8333, 0.3447], ["Si", 0.5, 1.0, 0.3447], ["Si", 0.6667, 0.3333, 0.3447], ["Si", 0.8333, 0.6667, 0.3447], ["Si", 0.8333, 0.1667, 0.3447], ["C", 0.1667, 0.6667, 0.3321], ["C", 0.3333, 0.0, 0.3321], ["C", 0.1667, 0.1667, 0.3321], ["C", 0.3333, 0.5, 0.3321], ["C", 0.5, 0.8333, 0.3321], ["C", 0.5, 0.3333, 0.3321], ["C", 0.6667, 0.6667, 0.3321], ["C", 0.8333, 0.0, 0.3321], ["C", 0.6667, 0.1667, 0.3321], ["C", 0.8333, 0.5, 0.3321], ["C", 0.0, 0.8333, 0.3321], ["C", 0.0, 0.3333, 0.3321], ["H", 0.1667, 0.6667, 0.3109], ["H", 0.3333, 0.0, 0.3109], ["H", 0.1667, 0.1667, 0.3109], ["H", 0.3333, 0.5, 0.3109], ["H", 0.5, 0.8333, 0.3109], ["H", 0.5, 0.3333, 0.3109], ["H", 0.6667, 0.6667, 0.3109], ["H", 0.8333, 0.0, 0.3109], ["H", 0.6667, 0.1667, 0.3109], ["H", 0.8333, 0.5, 0.3109], ["H", 0.0, 0.8333, 0.3109], ["H", 0.0, 0.3333, 0.3109], ["Si", 0.9996, 0.5017, 0.9997], ["Si", 0.1684, 0.8332, 0.9978], ["Si", 0.9978, 0.9979, 0.0071], ["Si", 0.1641, 0.3322, 0.9978], ["Si", 0.3345, 0.6674, 0.9989], ["Si", 0.3312, 0.1644, 0.9981], ["Si", 0.4984, 0.4975, 0.0078], ["Si", 0.6656, 0.8342, 0.0], ["Si", 0.5018, 0.0004, 0.9981], ["Si", 0.6705, 0.3356, 0.9978], ["Si", 0.8254, 0.6624, 0.9985], ["Si", 0.839, 0.1721, 0.9984], ["C", 0.1686, 0.6683, 0.012], ["C", 0.3339, 0.0005, 0.0112], ["C", 0.1664, 0.1665, 0.0119], ["C", 0.3307, 0.4976, 0.0122], ["C", 0.4999, 0.8342, 0.0122], ["C", 0.4989, 0.3303, 0.012], ["C", 0.6644, 0.6669, 0.0132], ["C", 0.8324, 0.0008, 0.0128], ["C", 0.6687, 0.1676, 0.0112], ["C", 0.832, 0.5011, 0.0123], ["C", 0.998, 0.8301, 0.0116], ["C", 0.0025, 0.3356, 0.0123], ["Si", 0.1677, 0.6678, 0.0493], ["Si", 0.3337, 0.9996, 0.049], ["Si", 0.1668, 0.1669, 0.0503], ["Si", 0.3318, 0.4999, 0.0504], ["Si", 0.4994, 0.8339, 0.0495], ["Si", 0.5003, 0.3317, 0.0503], ["Si", 0.6665, 0.6668, 0.0508], ["Si", 0.8324, 0.0007, 0.0506], ["Si", 0.6677, 0.1673, 0.0489], ["Si", 0.833, 0.4996, 0.0494], ["Si", 0.0001, 0.8317, 0.0501], ["Si", 0.0001, 0.3338, 0.0494], ["C", 0.1667, 0.5, 0.0625], ["C", 0.3333, 0.8333, 0.0625], ["C", 0.1667, 1.0, 0.0625], ["C", 0.3333, 0.3333, 0.0625], ["C", 0.5, 0.6667, 0.0625], ["C", 0.5, 0.1667, 0.0625], ["C", 0.6667, 0.5, 0.0625], ["C", 0.8333, 0.8333, 0.0625], ["C", 0.6667, 1.0, 0.0625], ["C", 0.8333, 0.3333, 0.0625], ["C", 0.0, 0.6667, 0.0625], ["C", 0.0, 0.1667, 0.0625], ["Si", 0.1667, 0.5, 0.1001], ["Si", 0.3333, 0.8333, 0.1001], ["Si", 0.1667, 1.0, 0.1001], ["Si", 0.3333, 0.3333, 0.1001], ["Si", 0.5, 0.6667, 0.1001], ["Si", 0.5, 0.1667, 0.1001], ["Si", 0.6667, 0.5, 0.1001], ["Si", 0.8333, 0.8333, 0.1001], ["Si", 0.6667, 1.0, 0.1001], ["Si", 0.8333, 0.3333, 0.1001], ["Si", 0.0, 0.6667, 0.1001], ["Si", 0.0, 0.1667, 0.1001], ["C", 0.1667, 0.6667, 0.1127], ["C", 0.3333, 0.0, 0.1127], ["C", 0.1667, 0.1667, 0.1127], ["C", 0.3333, 0.5, 0.1127], ["C", 0.5, 0.8333, 0.1127], ["C", 0.5, 0.3333, 0.1127], ["C", 0.6667, 0.6667, 0.1127], ["C", 0.8333, 0.0, 0.1127], ["C", 0.6667, 0.1667, 0.1127], ["C", 0.8333, 0.5, 0.1127], ["C", 0.0, 0.8333, 0.1127], ["C", 0.0, 0.3333, 0.1127], ["Si", 0.1667, 0.6667, 0.1502], ["Si", 0.3333, 0.0, 0.1502], ["Si", 0.1667, 0.1667, 0.1502], ["Si", 0.3333, 0.5, 0.1502], ["Si", 0.5, 0.8333, 0.1502], ["Si", 0.5, 0.3333, 0.1502], ["Si", 0.6667, 0.6667, 0.1502], ["Si", 0.8333, 0.0, 0.1502], ["Si", 0.6667, 0.1667, 0.1502], ["Si", 0.8333, 0.5, 0.1502], ["Si", 0.0, 0.8333, 0.1502], ["Si", 0.0, 0.3333, 0.1502], ["C", 1.0, 0.5, 0.1626], ["C", 0.1667, 0.8333, 0.1626], ["C", 0.0, 0.0, 0.1626], ["C", 0.1667, 0.3333, 0.1626], ["C", 0.3333, 0.6667, 0.1626], ["C", 0.3333, 0.1667, 0.1626], ["C", 0.5, 0.5, 0.1626], ["C", 0.6667, 0.8333, 0.1626], ["C", 0.5, 1.0, 0.1626], ["C", 0.6667, 0.3333, 0.1626], ["C", 0.8333, 0.6667, 0.1626], ["C", 0.8333, 0.1667, 0.1626], ["Si", 1.0, 0.5, 0.2003], ["Si", 0.1667, 0.8333, 0.2003], ["Si", 0.0, 0.0, 0.2003], ["Si", 0.1667, 0.3333, 0.2003], ["Si", 0.3333, 0.6667, 0.2003], ["Si", 0.3333, 0.1667, 0.2003], ["Si", 0.5, 0.5, 0.2003], ["Si", 0.6667, 0.8333, 0.2003], ["Si", 0.5, 1.0, 0.2003], ["Si", 0.6667, 0.3333, 0.2003], ["Si", 0.8333, 0.6667, 0.2003], ["Si", 0.8333, 0.1667, 0.2003], ["C", 0.1667, 0.6667, 0.2128], ["C", 0.3333, 0.0, 0.2128], ["C", 0.1667, 0.1667, 0.2128], ["C", 0.3333, 0.5, 0.2128], ["C", 0.5, 0.8333, 0.2128], ["C", 0.5, 0.3333, 0.2128], ["C", 0.6667, 0.6667, 0.2128], ["C", 0.8333, 0.0, 0.2128], ["C", 0.6667, 0.1667, 0.2128], ["C", 0.8333, 0.5, 0.2128], ["C", 0.0, 0.8333, 0.2128], ["C", 0.0, 0.3333, 0.2128], ["H", 0.1667, 0.6667, 0.2341], ["H", 0.3333, 0.0, 0.2341], ["H", 0.1667, 0.1667, 0.2341], ["H", 0.3333, 0.5, 0.2341], ["H", 0.5, 0.8333, 0.2341], ["H", 0.5, 0.3333, 0.2341], ["H", 0.6667, 0.6667, 0.2341], ["H", 0.8333, 0.0, 0.2341], ["H", 0.6667, 0.1667, 0.2341], ["H", 0.8333, 0.5, 0.2341], ["H", 0.0, 0.8333, 0.2341], ["H", 0.0, 0.3333, 0.2341], ["O", 0.1636, 0.3435, 0.5808], ["O", 0.6442, 0.3286, 0.5764], ["Si", 0.4899, 0.7654, 0.7831], ["Ca", 0.7077, 0.3208, 0.7908], ["O", 0.32, 0.9247, 0.7327], ["Ca", 0.1388, 0.664, 0.7922], ["O", 0.6815, 0.4471, 0.6856], ["O", 0.0256, 0.6451, 0.7079], ["Ca", 0.6948, 0.0045, 0.9404], ["O", 0.4213, 0.0746, 0.6492], ["O", 0.1836, 0.0363, 0.8999], ["O", 0.1368, 0.571, 0.8307], ["Ca", 0.9327, 0.433, 0.732], ["O", 0.8568, 0.1701, 0.9668], ["Ca", 0.3411, 0.2513, 0.6602], ["Si", 0.7459, 0.1121, 0.7075], ["Ca", 0.4321, 0.399, 0.8095], ["O", 0.846, 0.2405, 0.8046], ["Ca", 0.5221, 0.6483, 0.9451], ["O", 0.4303, 0.5196, 0.6624], ["Ca", 0.5089, 0.0016, 0.7579], ["O", 0.6742, 0.5184, 0.7941], ["O", 0.5436, 0.9062, 0.8428], ["O", 0.6788, 0.8359, 0.5767], ["O", 0.1705, 0.0096, 0.6254], ["O", 0.3448, 0.6576, 0.9671], ["O", 0.3249, 0.174, 0.7039], ["Ca", 0.9598, 0.9174, 0.6547], ["O", 0.9149, 0.2414, 0.7091], ["O", 0.505, 0.4791, 0.5775], ["N", 0.0947, 0.2602, 0.9045], ["O", 0.7201, 0.967, 0.7227], ["Si", 0.725, 0.965, 0.5989], ["Si", 0.9422, 0.1814, 0.8869], ["Ca", 0.0393, 0.6288, 0.6621], ["Ca", 0.1485, 0.9331, 0.7114], ["Ca", 0.1463, 0.142, 0.9367], ["O", 0.5446, 0.3538, 0.6209], ["O", 0.4115, 0.0093, 0.9069], ["O", 0.656, 0.8992, 0.7858], ["Ca", 0.0804, 0.1504, 0.6103], ["O", 0.3263, 0.1693, 0.966], ["Ca", 0.9757, 0.2907, 0.6641], ["O", 0.8877, 0.3725, 0.6331], ["O", 0.1182, 0.5297, 0.7594], ["Si", 0.6607, 0.533, 0.7623], ["Ca", 0.0907, 0.6265, 0.8715], ["Ca", 0.6512, 0.1827, 0.6361], ["O", 0.3141, 0.4214, 0.8432], ["Ca", 0.2979, 0.4737, 0.758], ["Ca", 0.6201, 0.8557, 0.6574], ["Ca", 0.5504, 0.312, 0.7176], ["Si", 0.2637, 0.9435, 0.6393], ["N", 0.0959, 0.1701, 0.6619], ["Ca", 0.2215, 0.2305, 0.8692], ["Ca", 0.4069, 0.9956, 0.8272], ["O", 0.6955, 0.0843, 0.6759], ["O", 0.4435, 0.613, 0.7974], ["Ca", 0.971, 0.6558, 0.9431], ["Ca", 0.6598, 0.5645, 0.6526], ["O", 0.7536, 0.768, 0.6801], ["Ca", 0.8426, 0.9401, 0.7557], ["Ca", 0.1637, 0.5234, 0.6096], ["O", 0.75, 0.4576, 0.7488], ["Ca", 0.7609, 0.0348, 0.8251], ["Ca", 0.0274, 0.3761, 0.937], ["Ca", 0.2488, 0.6904, 0.7242], ["N", 0.2612, 0.8169, 0.6174], ["O", 0.1794, 0.8743, 0.6678], ["O", 0.1601, 0.8301, 0.9658], ["Si", 0.3239, 0.5701, 0.677], ["O", 0.378, 0.8214, 0.794], ["O", 0.6602, 0.3369, 0.9662], ["O", 0.0969, 0.6073, 0.9141], ["O", 0.0648, 0.0328, 0.7401], ["Si", 0.4111, 0.8584, 0.5993], ["O", 0.4917, 0.4291, 0.7521], ["Ca", 0.2833, 0.1515, 0.7621], ["O", 0.3784, 0.1348, 0.8611], ["O", 0.4703, 0.1478, 0.7886], ["Si", 0.2996, 0.0077, 0.8839], ["O", 0.2421, 0.8578, 0.8664], ["O", 0.7284, 0.6928, 0.7481], ["O", 0.0166, 0.9936, 0.5766], ["O", 0.2228, 0.2862, 0.7867], ["O", 0.8357, 0.6615, 0.5767], ["O", 0.9698, 0.1579, 0.8552], ["O", 0.1799, 0.5212, 0.6575], ["O", 0.5174, 0.7945, 0.9176], ["Ca", 0.3764, 0.6527, 0.838], ["Si", 0.5048, 0.3369, 0.59], ["Ca", 0.562, 0.9521, 0.8849], ["Ca", 0.4339, 0.9816, 0.6902], ["N", 0.5721, 0.9289, 0.6157], ["O", 0.6748, 0.8348, 0.9684], ["O", 0.3581, 0.1957, 0.5779], ["O", 0.1702, 0.3259, 0.966], ["O", 0.9954, 0.5041, 0.9681], ["Ca", 0.4981, 0.1707, 0.9413], ["Ca", 0.8253, 0.4919, 0.6056], ["Ca", 0.0338, 0.8166, 0.5988], ["O", 0.2637, 0.4802, 0.7067], ["O", 0.6384, 0.1581, 0.7226], ["O", 0.4501, 0.732, 0.7514], ["O", 0.8026, 0.1189, 0.5797], ["N", 0.7818, 0.1329, 0.8993], ["N", 0.4148, 0.7509, 0.6856], ["Ca", 0.1324, 0.22, 0.7074], ["O", 0.9014, 0.6828, 0.6345], ["O", 0.4567, 0.9829, 0.5757], ["Ca", 0.0844, 0.3374, 0.8183], ["O", 0.0103, 0.5233, 0.5785], ["Ca", 0.8172, 0.6392, 0.7092], ["Ca", 0.5761, 0.7263, 0.7149], ["Ca", 0.3136, 0.7926, 0.9354], ["O", 0.3521, 0.7023, 0.5799], ["O", 0.806, 0.6653, 0.9671], ["O", 0.8383, 0.976, 0.6214], ["O", 0.5024, 0.9973, 0.9656]]}, "definitions": "The barrier for holes is the channel's valence edge less the insulator's, and that for electrons is the insulator's conduction edge less the channel's. By our own rule, the glass's valence edge passes over one filled level for every 20 anions, which in oxides usually puts it 0.2 to 0.7 eV under the highest, and with nitrogen can put it further. Its conduction edge passes over up to as many empty levels that are spread over fewer than ten atoms.", "notes_on_the_results": {"known_limit": "Against 12 measured cases on GaN and SiC, ten of this method's conduction edges were within about 0.8 eV, as often high as low. MgO's was about 3 eV too low, and that of an oxide of Al and Ti 1.5 eV too high. So a change in the barrier for electrons between insulators was no better than predicting none. "}, "run_times": ["r²SCAN and HSE06 on the channel's crystal (8 atoms): 8 s on 16 vCPUs (Intel Xeon).", "melt, quench and vibrations of the glass with PET-MAD, 6 runs (116 atoms): 1,900 to 2,046 s each on 4 vCPUs (AMD EPYC).", "r²SCAN relaxation of the glass in the DFT code, 6 runs (116 atoms): 122 to 689 s each on 16 vCPUs (AMD EPYC, Intel Xeon).", "levels of the glass in the DFT code, once with HSE06 and twice with dielectric-dependent PBE0, 6 runs (116 atoms): 315 to 653 s each on 16 vCPUs (AMD EPYC, Intel Xeon).", "melt and quench of the insulator on the channel with PET-MAD, 10 runs (287 atoms): 526 to 1,738 s each on 16 vCPUs (AMD EPYC, Intel Xeon).", "r²SCAN relaxation of the stack in the DFT code, 10 runs (383 atoms): 188 to 873 s each on 16 vCPUs (AMD EPYC, Intel Xeon)."]}